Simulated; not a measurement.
{"material": "amorphous SiO₂/largely crystalline HfO₂ with an oxide layer of 75% Pr and 25% P", "family": "dipole layers between amorphous silica and largely crystalline hafnia", "design": {"dopant": "Pr", "codopant": "P", "share": 25}, "added_cations_1e14_per_cm2": {"P": 1.81, "Pr": 5.44}, "method": "Learned potentials made this structure. NEP89 quenched the two films, and PET-MAD relaxed them, and then, with every mass set to 25 u, melted the middle of the stack at 5000 K, held it at 3200 K for 4.5 ps, cooled it to 1400 K in 9 ps and then to 100 K, and relaxed it. r²SCAN in our DFT code at 500 eV (PAW, Γ point, dipole correction) then relaxed it for up to 12 steps, towards 0.12 eV/Å. Atoms tagged 0 stayed where the potentials put them, and those tagged 2 moved as one body. The undoped stacks' and crystalline oxides' values were calculated beforehand in our DFT code, with the same PAW files. A threshold shift is the vacuum step of a blank, which is the same stack with a layer of HfO₂, less this stack's. The learned potential is poor for open 4f shells, so it melted La in place of Pr, and only the DFT relaxation tells the two apart. There Pr is trivalent, with its 4f electrons held in the core, so their levels are left out of the gap. In trials with P alone, no chain of bonds joined the silica to the hafnia in 3 of 16 cells. The shift of such a cell is that of two separate faces with the oxide between them, and not of a bonded gate stack.", "check_against_measurements": "This method missed its check: for six elements, differences between mean shifts were 0.32 V off, where 0.25 was allowed and predicting no change gives 0.44. That supports a large change's direction, and not its size. The other quantities are unchecked. No measured shift was compared for P. No measured shift was compared for Pr.", "limits": "There is no silicon channel, gate metal or fixed charge, and the layer was put at the interface by hand. The potentials have no explicit long-range electrostatics. PET-MAD's energies favour large dipoles more than r²SCAN's do, so it probably exaggerates differences between layers. The slab's free faces can set its gap. The melt's height is fixed by an assumed volume for each oxide, which the added thickness mostly repeats.", "note": "This is one small glass. Its step scatters from glass to glass by 0.6 to 1.2 V, depending on the layer, so only the mean of many is a prediction. A state's shares are as our DFT code divides it among the atoms, and another division would give other shares.", "caution": "Some of these results are doubtful; see the notes after them.", "zero_of_the_shifts": "The blank only adds HfO₂ to HfO₂, which should shift nothing, yet its vacuum step lies 0.26 ± 0.05 V from that of the stack with no layer, for an unknown cause. So the zero of these shifts is unsure by about that much, and those from the blank were mostly more negative than the measured ones.", "threshold_shift_of_all_cells_V": {"mean": -0.484, "standard_error": 0.085, "cells": 127, "mean_from_the_stack_with_no_layer": -0.223}, "r2SCAN": {"vacuum_step_hafnia_less_silica_eV": -0.638, "slab_gap_eV": 3.403, "highest_filled_state_shares": {"O": 0.95, "Si": 0.0, "Hf": 0.02, "Pr": 0.03, "P": 0.0}, "lowest_empty_state_shares": {"O": 0.42, "Si": 0.0, "Hf": 0.56, "Pr": 0.02, "P": 0.0}, "threshold_shift_V": -0.75, "largest_force_left_eV_per_angstrom": 0.184, "dopants": {"P": {"effective_coordination_number": 3.95, "oxygen_bond_angstrom": 1.539, "share_of_its_oxygens_on_Si": 0.25, "share_of_its_oxygens_on_Hf": 0.38}, "Pr": {"effective_coordination_number": 5.02, "oxygen_bond_angstrom": 2.379, "share_of_its_oxygens_on_Si": 0.4, "share_of_its_oxygens_on_Hf": 0.44}}, "Si_O_Si_bridges": 45, "oxygens_on_one_Si": 7, "O_O_bonds": 0}, "structure_from_the_learned_potentials": {"cell_angstrom": [10.5, 10.5, 30.0], "elements": "O O O Si O O Si Si O O O O O O Si O O Si Si O O O Si O O Si Si Si Si O O O Si Si O O O O O O O O O Si O Si O O O O O O Si Si Si O Si O Si O Si O O Si O Si Si O O O O O O O Hf O O O Hf O O O Hf O O O O Hf Hf Hf O Hf Hf Hf O Hf Hf O Hf O Hf Hf O O O Hf Hf O O O O O Hf O O O Hf O O O Hf Hf O Hf O Hf Hf O O O O O O O O O Hf O O O O O O O O O O Pr O Pr O O Pr O O O Pr Pr O O O Pr P O O P", "tags": "0010101110110011100001100000111101010111100011001100110001111111000011002121222112111212221121211121112122122111121222122221211111122211222212121111111111111111111111", "positions_angstrom": [[1.993, 1.491, 9.041], [4.124, 2.274, 7.644], [2.127, 9.208, 12.717], [9.264, 4.665, 6.12], [8.773, 9.315, 10.464], [5.684, 2.677, 5.613], [4.855, 9.782, 9.668], [3.543, 3.487, 11.37], [9.862, 2.351, 12.119], [8.797, 4.752, 7.674], [7.308, 8.341, 12.305], [0.745, 5.784, 10.018], [2.145, 7.383, 8.104], [10.11, 0.345, 8.796], [6.381, 4.537, 11.126], [10.16, 8.319, 12.426], [3.596, 3.582, 9.778], [0.971, 0.713, 8.034], [4.201, 2.12, 6.038], [4.209, 0.537, 5.676], [8.827, 8.846, 6.129], [3.247, 1.909, 11.761], [8.647, 0.031, 9.408], [0.707, 1.694, 6.751], [6.186, 9.282, 6.109], [2.077, 8.446, 6.871], [9.853, 7.606, 6.439], [4.667, 9.713, 6.497], [4.063, 0.519, 11.516], [4.724, 7.898, 12.669], [7.446, 3.482, 11.797], [6.616, 4.453, 9.503], [0.854, 7.152, 9.069], [0.288, 5.629, 14.441], [7.365, 2.613, 7.743], [4.97, 4.046, 11.79], [4.688, 10.034, 8.085], [3.416, 9.881, 10.507], [1.947, 6.824, 12.033], [0.978, 8.357, 10.194], [4.343, 10.438, 13.011], [10.065, 7.369, 8.066], [2.804, 2.816, 5.465], [7.881, 3.848, 8.661], [8.117, 1.245, 10.349], [8.691, 2.608, 11.085], [1.689, 9.894, 7.476], [1.978, 3.761, 7.742], [0.048, 5.287, 12.791], [6.363, 6.127, 11.457], [3.549, 8.567, 6.196], [7.71, 10.076, 8.133], [3.65, 8.962, 13.405], [1.147, 5.492, 11.596], [2.926, 2.761, 8.611], [8.186, 3.61, 5.446], [1.425, 3.113, 6.357], [5.624, 8.431, 10.186], [8.732, 9.116, 12.075], [8.783, 10.295, 13.152], [5.992, 7.696, 11.622], [1.37, 0.902, 15.151], [5.404, 0.61, 10.557], [1.178, 8.239, 11.803], [9.304, 6.249, 5.703], [7.235, 2.443, 6.121], [7.643, 9.903, 6.522], [7.726, 0.898, 5.83], [9.03, 3.497, 9.765], [2.146, 4.207, 11.781], [0.268, 4.088, 5.786], [0.856, 7.983, 5.888], [8.311, 4.82, 24.501], [6.954, 4.347, 20.497], [1.766, 3.067, 24.125], [0.276, 3.017, 19.701], [8.308, 1.321, 24.497], [0.295, 10.068, 22.74], [9.681, 8.318, 23.026], [3.526, 3.284, 14.129], [9.285, 8.331, 16.806], [0.293, 3.07, 22.738], [7.421, 6.344, 20.557], [6.355, 9.778, 15.646], [9.377, 1.225, 20.982], [3.018, 10.075, 22.542], [7.099, 4.999, 16.981], [1.767, 10.068, 24.127], [1.767, 6.567, 24.121], [7.018, 6.568, 24.129], [4.128, 8.418, 20.856], [5.384, 3.047, 20.094], [4.433, 8.32, 23.023], [3.354, 10.281, 20.408], [3.061, 8.32, 24.493], [7.803, 10.418, 20.39], [0.046, 6.375, 19.747], [0.257, 6.229, 17.761], [7.014, 3.068, 24.126], [1.655, 7.795, 19.553], [8.749, 3.066, 20.259], [1.994, 3.331, 20.477], [0.618, 1.319, 24.553], [2.787, 3.343, 16.514], [3.062, 4.818, 24.491], [9.681, 1.318, 23.026], [0.372, 9.446, 19.259], [5.87, 8.322, 24.554], [5.543, 3.067, 22.735], [3.707, 5.51, 15.526], [6.686, 7.846, 17.533], [3.25, 2.601, 19.209], [5.518, 8.449, 19.016], [3.02, 6.57, 22.537], [8.781, 0.358, 15.869], [5.546, 6.57, 22.739], [4.428, 1.318, 23.026], [0.62, 4.821, 24.551], [0.787, 7.106, 14.812], [8.269, 10.069, 22.542], [7.016, 10.068, 24.125], [9.679, 4.819, 23.026], [8.312, 8.318, 24.499], [7.772, 9.643, 17.155], [0.62, 8.316, 24.552], [3.493, 6.508, 20.183], [8.746, 6.34, 16.776], [6.993, 1.784, 20.369], [3.905, 7.118, 18.277], [9.07, 10.191, 18.828], [1.797, 5.282, 20.132], [8.268, 6.568, 22.543], [0.296, 6.568, 22.731], [5.869, 4.818, 24.55], [9.885, 8.181, 20.7], [4.169, 4.606, 20.894], [4.432, 4.818, 23.021], [5.867, 1.318, 24.552], [3.014, 3.064, 22.538], [3.06, 1.32, 24.501], [1.532, 4.523, 14.712], [8.265, 3.072, 22.541], [3.953, 9.927, 18.579], [5.548, 10.069, 22.733], [9.497, 4.968, 20.941], [9.624, 5.105, 15.38], [3.53, 8.608, 14.936], [5.681, 7.226, 15.524], [5.567, 6.524, 19.902], [7.093, 0.961, 14.483], [7.014, 2.637, 16.089], [5.743, 3.223, 18.142], [2.551, 1.131, 17.325], [1.553, 0.381, 19.907], [8.273, 3.176, 18.249], [1.181, 9.584, 17.398], [1.19, 2.338, 13.536], [10.426, 9.503, 15.057], [4.472, 1.302, 20.974], [8.571, 6.39, 18.969], [7.003, 8.479, 20.536], [2.103, 7.362, 16.912], [7.056, 3.501, 17.34], [6.56, 10.219, 18.715], [7.716, 6.971, 15.157], [3.032, 4.175, 15.268]]}, "structure_after_r2SCAN": {"cell_angstrom": [10.5, 10.5, 30.0], "elements": "O O O Si O O Si Si O O O O O O Si O O Si Si O O O Si O O Si Si Si Si O O O Si Si O O O O O O O O O Si O Si O O O O O O Si Si Si O Si O Si O Si O O Si O Si Si O O O O O O O Hf O O O Hf O O O Hf O O O O Hf Hf Hf O Hf Hf Hf O Hf Hf O Hf O Hf Hf O O O Hf Hf O O O O O Hf O O O Hf O O O Hf Hf O Hf O Hf Hf O O O O O O O O O Hf O O O O O O O O O O Pr O Pr O O Pr O O O Pr Pr O O O Pr P O O P", "tags": "0010101110110011100001100000111101010111100011001100110001111111000011002121222112111212221121211121112122122111121222122221211111122211222212121111111111111111111111", "positions_angstrom": [[1.993, 1.491, 9.041], [4.124, 2.274, 7.644], [2.033, 9.034, 12.629], [9.264, 4.665, 6.12], [8.773, 9.214, 10.336], [5.684, 2.677, 5.613], [4.827, 9.68, 9.646], [3.441, 3.42, 11.54], [9.752, 2.257, 12.082], [8.797, 4.752, 7.674], [7.18, 8.429, 12.202], [0.671, 5.733, 9.857], [2.145, 7.383, 8.104], [10.11, 0.345, 8.796], [6.323, 4.511, 11.074], [10.028, 8.119, 12.342], [3.588, 3.435, 9.872], [0.971, 0.713, 8.034], [4.201, 2.12, 6.038], [4.209, 0.537, 5.676], [8.827, 8.846, 6.129], [3.164, 1.735, 11.673], [8.649, 0.007, 9.381], [0.707, 1.694, 6.751], [6.186, 9.282, 6.109], [2.077, 8.446, 6.871], [9.853, 7.606, 6.439], [4.667, 9.713, 6.497], [3.981, 0.373, 11.478], [4.639, 7.754, 12.579], [7.342, 3.402, 11.722], [6.613, 4.478, 9.456], [0.854, 7.152, 9.069], [-0.028, 5.289, 14.104], [7.365, 2.613, 7.743], [4.9, 4.125, 11.716], [4.688, 10.034, 8.085], [3.368, 9.759, 10.435], [1.803, 6.596, 11.976], [0.951, 8.311, 10.206], [4.209, 10.272, 12.994], [10.065, 7.369, 8.066], [2.804, 2.816, 5.465], [7.881, 3.848, 8.661], [8.059, 1.176, 10.326], [8.598, 2.554, 11.056], [1.689, 9.894, 7.476], [1.978, 3.761, 7.742], [-0.262, 5.163, 12.453], [6.425, 6.097, 11.44], [3.549, 8.567, 6.196], [7.71, 10.076, 8.133], [3.529, 8.776, 13.342], [0.972, 5.309, 11.409], [2.926, 2.761, 8.611], [8.186, 3.61, 5.446], [1.425, 3.113, 6.357], [5.556, 8.288, 10.085], [8.685, 9.016, 11.927], [8.826, 10.227, 12.95], [5.936, 7.622, 11.545], [1.099, 0.424, 14.86], [5.394, 0.431, 10.626], [1.076, 8.031, 11.792], [9.304, 6.249, 5.703], [7.235, 2.443, 6.121], [7.643, 9.903, 6.522], [7.726, 0.898, 5.83], [9.007, 3.44, 9.757], [1.881, 3.994, 11.533], [0.268, 4.088, 5.786], [0.856, 7.983, 5.888], [7.928, 4.22, 24.006], [6.59, 3.758, 19.998], [1.384, 2.467, 23.63], [-0.109, 2.449, 19.161], [7.926, 0.721, 24.002], [-0.087, 9.468, 22.245], [9.299, 7.718, 22.531], [3.371, 3.374, 13.384], [8.919, 7.837, 16.48], [-0.089, 2.47, 22.243], [7.054, 5.759, 20.081], [6.035, 9.187, 15.181], [9.0, 0.621, 20.479], [2.636, 9.475, 22.047], [6.72, 4.528, 16.491], [1.385, 9.468, 23.632], [1.385, 5.967, 23.626], [6.636, 5.968, 23.634], [3.756, 7.812, 20.385], [5.011, 2.483, 19.595], [4.051, 7.72, 22.528], [2.956, 9.666, 19.94], [2.679, 7.72, 23.998], [7.35, 9.836, 19.957], [-0.314, 5.859, 19.286], [-0.041, 5.736, 17.339], [6.632, 2.468, 23.631], [1.234, 7.378, 19.121], [8.374, 2.49, 19.736], [1.587, 2.743, 19.981], [0.236, 0.719, 24.058], [2.693, 2.714, 15.631], [2.679, 4.218, 23.996], [9.299, 0.718, 22.531], [-0.068, 9.042, 18.963], [5.488, 7.722, 24.059], [5.161, 2.467, 22.24], [3.37, 5.2, 15.214], [6.299, 7.261, 17.099], [2.855, 2.145, 18.654], [5.108, 7.828, 18.57], [2.638, 5.97, 22.042], [8.37, -0.084, 15.645], [5.163, 5.97, 22.244], [4.046, 0.718, 22.531], [0.238, 4.221, 24.056], [0.464, 6.739, 14.58], [7.887, 9.469, 22.047], [6.634, 9.468, 23.63], [9.297, 4.219, 22.531], [7.929, 7.718, 24.004], [7.358, 9.088, 16.76], [0.238, 7.716, 24.057], [3.141, 5.882, 19.75], [8.421, 5.852, 16.336], [6.602, 1.221, 19.859], [3.521, 6.506, 17.872], [8.612, 9.625, 18.427], [1.409, 4.724, 19.687], [7.886, 5.968, 22.048], [-0.087, 5.968, 22.237], [5.487, 4.218, 24.055], [9.473, 7.65, 20.29], [3.794, 4.002, 20.422], [4.05, 4.218, 22.526], [5.485, 0.718, 24.057], [2.632, 2.464, 22.043], [2.678, 0.72, 24.006], [1.258, 4.179, 14.286], [7.883, 2.472, 22.046], [3.482, 9.311, 18.078], [5.165, 9.469, 22.238], [9.127, 4.382, 20.442], [9.354, 4.62, 14.996], [3.306, 8.282, 14.82], [5.377, 6.721, 15.087], [5.198, 5.9, 19.44], [6.84, 0.463, 14.103], [6.558, 2.21, 15.556], [5.361, 2.738, 17.65], [2.242, 0.62, 16.905], [1.204, -0.057, 19.564], [7.877, 2.656, 17.719], [0.724, 9.23, 17.084], [1.105, 1.912, 13.254], [10.095, 9.138, 14.859], [4.053, 0.717, 20.449], [8.221, 5.846, 18.512], [6.601, 7.873, 20.072], [1.748, 7.09, 16.636], [6.66, 3.03, 16.834], [6.085, 9.631, 18.298], [7.481, 6.505, 14.696], [2.778, 3.914, 14.72]]}, "notes_on_the_results": {"known_limit": "Where our DFT code holds a lanthanide's 4f shell in the core, it uses pslibrary's PAW files with an added f projector. That projector was set by agreement with VASP, so a repeat in VASP isn't wholly independent. "}, "run_times": ["melt and quench of 2 cells with the learned potential PET-MAD, 64 runs (166 atoms): 2,110 to 5,185 s each on 4 vCPUs (AMD EPYC, Intel Xeon).", "r²SCAN relaxation in our DFT code, 127 runs (166 atoms): 153 to 1,042 s each on 16 vCPUs (AMD EPYC, Intel Xeon).", "HSE06 single point in our DFT code, 4 runs (166 atoms): 473 to 722 s each on 16 vCPUs (AMD EPYC)."]}